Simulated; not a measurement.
{"formula": "ScPSe3S", "space_group": "P-1", "property": "point defect", "of": {"defect": "Mg on Sc's site"}, "method": {"name": "r²SCAN+rVV10 supercell at one k-point, searched from several starting structures in PBEsol, corrected for its size, and set against HSE06's band edges", "program": "VASP 6.6.1, with our DFT code for the band edges and the permittivity, and pydefect 0.10.1 for the correction", "known_error": "Twenty-four acceptors' levels were 0.26 eV from measured ones on average, and mostly too deep, and localised holes were up to 0.8 eV too deep; formation energies were 0.5 eV off for Schottky and Frenkel pairs, nearly all in halides, and a like calculation of neutral oxygen vacancies was 0.8 eV off."}, "notes": ["Charges from +1 to −1 were calculated, in a supercell of 48 atoms whose images lie 10.5 Å apart. There, at one mean-value k-point, away from Γ, VASP relaxed ten defect structures with PBEsol, and then, with r²SCAN+rVV10, the best at each charge that the defect held. A relaxation stops, often at its first step in the second functional, once it is predicted to gain under 4 meV more in the first or 8 meV in the second, and that gain is counted. One that runs out of steps may have up to 50 meV left. The size correction (after Kumagai and Oba) uses a static permittivity of 5.7 to 13.4 by axis.", "Only the nearest neighbours are listed, so longer bonds may be left out.", "The remaining notes are on the crystal's structure and ground state.", "The gap in r²SCAN+rVV10 is typically 20 to 30% too narrow, by our tests."], "values": {"host_band_gap_eV": 2.0, "stable_charges": [0, -1], "further_charges_may_be_stable": true, "transition_levels": [{"charges": "0/-1", "above_valence_band_eV": 0.73, "below_conduction_band_eV": 1.27, "kind": "hole localised at the defect"}], "formation_energy_with_fermi_level_at_valence_band_top_eV": {"0": 1.23, "-1": 1.96}, "formation_energy_with_fermi_level_in_mid_gap_eV": 0.96, "growth_for_these_energies": {"favours_the_defect": "most", "chemical_potentials_from_elements_at_0_K_eV": {"Mg": -3.46, "Sc": -4.98}, "in_equilibrium_with": ["solid ScPSe₄ (structure by analogy)", "solid P₂Se₇ (structure by analogy)", "solid P₂Se₃ (structure by analogy)", "solid Mg₂P₂Se₆ from the Materials Project"]}, "unpaired_electrons": {"0": 1, "-1": 0}, "capture_of_a_carrier": {"charge_before": 0, "captures": "electron", "zero_phonon_line_eV": 1.28, "relaxation_energy_eV": 0.52, "mean_phonon_energy_meV": 33, "huang_rhys_factor": 15.8, "classical_barrier_to_nonradiative_capture_eV": 0.27, "emission_peak_if_radiative_eV": 0.75, "emission_width_at_300_K_eV": 0.41}}, "structure": {"cell": {"a": 6.499, "b": 6.728, "c": 6.955, "alpha": 84.63, "beta": 89.45, "gamma": 78.54}, "sites": [["Sc", "2i", 0.2114, 0.1869, 0.0653], ["P", "2i", 0.3133, 0.7764, 0.8094], ["Se", "2i", 0.0642, 0.0531, 0.7401], ["Se", "2i", 0.119, 0.5439, 0.787], ["Se", "2i", 0.4127, 0.2636, 0.374], ["S", "2i", 0.4138, 0.7886, 0.0874]], "relaxed_in": "r²SCAN+rVV10", "starting_structure": "a calculated one from the Open Quantum Materials Database"}, "ground_state": {"method": "r²SCAN+rVV10", "program": "our DFT code", "energy_above_hull_meV_per_atom": 5, "magnetic_order": "none"}, "notes_on_the_results": {"notes": ["Aligned by the mean electrostatic potential, HSE06's valence-band top lies 0.27 eV below r²SCAN+rVV10's, and its conduction-band bottom 0.31 eV above r²SCAN+rVV10's, whose gap is 1.42 eV with the supercell's settings. Unless it is said below, a deep level stays put while those edges move, so its depth changes by that edge's shift.", "At the level (0/−1) the hole is localised on a pair of Se that were 3.77 Å apart. Its energy is taken from the orbital that it empties, in the distorted cell with that orbital filled, since r²SCAN would spread it out, and moves with the valence-band top from r²SCAN to HSE06. It isn't known whether the defect can turn positive, since no starting structure put a second hole into the first one's distortion.", "At a charge of −1, it has 5 Se at 2.63 to 3.11 Å and 2 S at 2.72 Å, where Sc had 5 Se at 2.67 to 2.91 Å and 2 S at 2.68 to 2.73 Å. At a charge of 0 the defect has the localised hole. It is shared by two Se, which close from 3.77 to 3.12 Å and hold 43% and 28% of its orbital.", "These energies put the crystal 5 meV per atom above its competing phases of other formulas, which is within the functional's error, so it is taken as level with them, which narrows the chemical potentials' range or fixes them.", "At a charge of 0 the defect can capture an electron from the conduction-band bottom, which frees 1.28 eV. The atoms then move, by 5.5 amu^½ Å in mass-weighted distance, and give 0.52 eV to phonons, so the emission peaks at 0.75 eV. Of that relaxation, 0.08 eV is the correction for the cell's size, mostly for the ions' polarisation beyond it. The motion and its forces are only those within the cell. By the forces that set off that motion, the phonons' mean energy is 33 meV, and so the Huang–Rhys factor is 16. That makes the band 0.31 eV wide at half its height in the cold, and 0.41 eV at 300 K. The two states' parabolas cross 0.27 eV up, which is the classical barrier to capture without light. Any error in HSE06's gap passes into these energies. Stiff modes rule the phonons' mean energy, so the Huang–Rhys factor is a lower bound. In our tests in GaN, this method's emission peaks were 0.15 to 0.9 eV too low.", "These further numbers aren't settled. A state at a charge of +1 isn't counted, since this method can't put a further, loosely held hole on the same footing as the trapped first one. If it is counted, then by r²SCAN+rVV10's own states, at +1, 0 and −1, without the trapped one, (+1/−1) lies 0.29 eV above the valence-band top. A carrier in a wide orbital is counted from its band edge there, and moves with it from r²SCAN to HSE06. The energy of so spread a hole depends on the cell. At its one k-point, the perfect crystal's highest filled level lies 0.08 eV below the valence-band top.", "By this method a hole also traps itself in the perfect crystal, by 0.16 eV, so no more than the rest of its depth binds it to the defect.", "With the Fermi level less than 0.04 eV below the conduction-band bottom its energy is below zero, so it would form until it had pushed the Fermi level back."]}, "run_times": {"this_property": ["Our DFT code, r²SCAN single point (12 atoms, 36 k-points): 13 s on 4 vCPUs (AMD EPYC).", "Our DFT code, r²SCAN single point (12 atoms, 144 k-points): 13 s on 16 vCPUs (AMD EPYC).", "Our DFT code, r²SCAN single point with band energies (12 atoms, 36 k-points, bands at 101 k-points): 11 s on 16 vCPUs (AMD EPYC).", "Our DFT code, r²SCAN single point with band energies (12 atoms, 36 k-points, bands at 22 k-points): 18 s on 4 vCPUs (AMD EPYC).", "Our DFT code, HSE06 single point with band energies (12 atoms, 60 k-points, bands at 2 k-points): 2.8 min on 32 vCPUs (Intel Xeon).", "Our DFT code, r²SCAN single point with band energies (12 atoms, 72 k-points, bands at 4 k-points): 15 s on 4 vCPUs (AMD EPYC).", "Our DFT code, r²SCAN DFPT Γ-point phonons, permittivity and Born charges with their ground state (12 atoms, 60 k-points, further k-points of its own for the field's response): 69 s on 16 vCPUs (AMD EPYC).", "pydefect, finite-size charge corrections, 18 runs: 2 to 3 s each on 4 vCPUs, summing to 39 s.", "Its runs, timed or not, include those on the perfect crystal, and any on an element, but not those behind its hull of competing phases."]}}